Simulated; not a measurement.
{"formula": "AgCu3Se2", "space_group": "C2/m", "property": "orbital make-up of the electronic states", "method": {"name": "r²SCAN, with Löwdin's projections of the states", "program": "our DFT code", "known_error": "In our tests on 61 crystals, our DFT code and VASP agreed within 0.05 eV on a centre and 1 point on a share nine times in ten, but another choice of orbitals often changes a share by 10 to 60% of itself, and typically moves a centre by 0.1 eV, or by 0.3 for an early metal's d and 0.7 for a metal's p."}, "notes": ["Our DFT code projects the states on free atoms' orbitals, made orthogonal by Löwdin's method, and our own script averages over energy, so counts and shares are approximate.", "A shell's centre is the mean energy of the middle 80% of its filled states, over all its element's atoms, and its marks are the means around their 10% and 90% points. Its count includes its share of the bonds, so a formally empty shell has one too.", "Energies are from the Fermi level, and states are counted down to −12 eV, or −17 for Se 4p. A shell may have gaps between its marks, so its centre is a mean and needn't be a level. Weight in a distant band can pull a mark far out, and the centre too.", "Densities of states are of both spins, and are converged to about 5%, except beside narrow peaks and in dips. Those at the Fermi level are averaged over about 0.1 eV, so beside a steep edge they take in its tail.", "The rest of the states lies in shells that aren't named, such as most elements' outer s, or in no orbital, as between the atoms. Most metals' empty p shells aren't projected on, so their neighbours' counts and shares take in part of that weight.", "These states are calculated without spin–orbit coupling, which would split Se 4p.", "The remaining notes are on the crystal's structure and ground state.", "r²SCAN puts Cu's and Ag's filled d levels too high, so such a compound's gap is typically 0.6 to 1.1 eV too narrow, and can close."], "structure": {"cell": {"a": 14.723, "b": 4.075, "c": 8.131, "beta": 121.8}, "sites": [["Ag", "4i", 0.1175, 0, 0.1361], ["Cu", "4i", 0.0916, 0, 0.7785], ["Cu", "4i", 0.3119, 0, 0.0215], ["Cu", "4i", 0.3962, 0, 0.4024], ["Se", "4i", 0.2196, 0, 0.682], ["Se", "4i", 0.4897, 0, 0.7568]], "relaxed_in": "r²SCAN", "starting_structure": "a calculated one from the Alexandria database"}, "values": {"filled_shells": {"Ag 4d": {"electrons_per_atom": 9.9, "centre_eV": -4.46, "lower_mark_eV": -5.5, "upper_mark_eV": -3.2}, "Cu 3d": {"electrons_per_atom": 9.8, "centre_eV": -2.92, "lower_mark_eV": -4.5, "upper_mark_eV": -1.7}, "Se 4p": {"electrons_per_atom": 4.8, "centre_eV": -4.03, "lower_mark_eV": -6.5, "upper_mark_eV": -1.0}}, "states_at_the_fermi_level_per_eV_per_atom": 0.028, "mean_states_per_eV_per_atom_in_ranges_from_the_fermi_level": {"−1.5 to 0 eV": 0.52, "−0.3 to 0 eV": 0.1, "0 to 0.3 eV": 0.031, "0 to 1.5 eV": 0.21}, "shares_at_the_fermi_level_percent": {"Se 4p": 56, "Cu 3d": 30, "Ag 4d": 4, "the rest": 10}, "states_at_the_fermi_level_per_eV_per_atom_of_its_element": {"Ag 4d": 0.007, "Cu 3d": 0.017, "Se 4p": 0.047}}, "ground_state": {"method": "r²SCAN", "program": "our DFT code", "energy_above_hull_meV_per_atom": 64, "magnetic_order": "none"}, "notes_on_the_results": {"notes": ["Within 1.5 eV of the Fermi level the density of states, per eV and atom and averaged over about 0.1 eV, is highest (0.99) at −1.40 eV. Within 1.5 eV of the Fermi level it is lowest (0.018) at +0.10 eV."]}, "run_times": {"this_property": ["Our DFT code, r²SCAN single point with density of states (12 atoms, 10×10×10 k-mesh, 18×18×18 k-mesh for the density of states): 8.0 min on 16 vCPUs (AMD EPYC)."]}}